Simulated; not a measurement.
{"formula": "LiAsO3", "space_group": "C2/c", "property": "refractive index and optical absorption", "method": {"name": "r²SCAN by independent particles, moved to HSE06's gap, without excitons, local fields, phonons or spin–orbit coupling", "program": "dft", "known_error": "In our tests on 54 crystals with direct gaps over 1.2 eV, it missed the refractive index measured below the gap by 3% on average, while Abbe numbers were about a quarter too high, and absorption near the edge was often only half the measured."}, "notes": ["The remaining notes are on the crystal's structure and ground state.", "A real form can lie above another if it is made at high pressure or temperature. DFT can also misrank two forms, as r²SCAN puts rutile above anatase, and hcp Co above bcc.", "The gap in r²SCAN is typically 20 to 30% too narrow, by our tests."], "caution": "The crystal's structure or ground state is in some doubt; see the notes after the results.", "values": {"refractive_index_at_long_wavelengths": 1.72, "electronic_permittivity": 2.95, "refractive_index_at_589_nm": 1.74, "refractive_index_at_589_nm_by_polarisation": {"at 6° from c": 1.7, "along b": 1.75, "nearly perpendicular to the bc plane": 1.76}, "birefringence_at_long_wavelengths": 0.055, "birefringence_at_589_nm": 0.055, "abbe_number": 48, "onset_of_direct_absorption_at_1_per_μm_eV": 5.5, "onset_above_band_gap_eV": 0.19, "onset_of_direct_absorption_at_10_per_μm_eV": 6.08, "direct_absorption_at_589_nm_per_μm": 0, "efficiency_of_an_ideal_solar_cell_0.5_μm_thick_by_direct_absorption_percent": 0.0}, "structure": {"cell": {"a": 10.147, "b": 9.326, "c": 5.224, "beta": 110.26}, "sites": [["Li", "4e", 0, 0.105, 0.25], ["Li", "4e", 0, 0.7872, 0.25], ["As", "8f", 0.2081, 0.4043, 0.2366], ["O", "8f", 0.1282, 0.2519, 0.126], ["O", "8f", 0.1195, 0.084, 0.6412], ["O", "8f", 0.1385, 0.4653, 0.4814]], "relaxed_in": "r²SCAN", "starting_structure": "a measured one from the Crystallography Open Database"}, "ground_state": {"method": "r²SCAN", "program": "dft", "energy_above_hull_meV_per_atom": 27, "magnetic_order": "none"}, "notes_on_the_results": {"notes": ["Every transition is moved up by 1.24 eV, which makes the least direct gap 5.45 eV, as in HSE06. The band gap in HSE06 is 5.31 eV, and without phonons nothing is absorbed between the two.", "The transition across r²SCAN's least direct gap, at Γ, is allowed: its Kane energy 2|p|²/m is 1.42 eV, as a mean over polarisations. That is summed over the 2 transitions within about 0.03 eV of the lowest.", "Some polarisation reaches 1 per μm at 5.46 eV, and at 5.68 eV all of them do, a spread of 0.23 eV. The first polarisation lies at 29° from c and the last along b, 90° apart.", "Up to 12 eV, the mean ε₂, smoothed by 0.1 eV, has a peak of 2.4 at 8.2 eV.", "The onsets share the error of HSE06's gap. In our tests on crystals other than halides to which it gave 4 to 6 eV, HSE06 missed 14 measured band gaps by 0.4 eV on average, nearly always too narrow, and 28 edges of absorption by as much, either way.", "The remaining notes are on the crystal's structure and ground state.", "The crystal lies 27 meV per atom above another structure of this formula, a measured one (COD 1529820) in space group R-3."]}, "run_times": {"this_property": ["HSE06 single point with band energies (20 atoms, 24 k-points, bands at 4 k-points): 14 s on 16 vCPUs (AMD EPYC).", "r²SCAN single point with independent-particle optics (20 atoms, 75 k-points, 126 bands, k·p interpolation between the k-points): 54 s on 4 vCPUs (AMD EPYC).", "r²SCAN single point with independent-particle optics (20 atoms, 75 k-points, 1 k-point for the optics, 33 empty bands): 21 s on 4 vCPUs (AMD EPYC).", "Together these used 8.7 vCPU-minutes."]}}